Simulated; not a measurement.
{"material": "amorphous SiO₂/largely crystalline HfO₂ with an oxide layer of 75% Pa and 25% In", "family": "dipole layers between amorphous silica and largely crystalline hafnia", "design": {"dopant": "In", "codopant": "Pa", "share": 75}, "added_cations_1e14_per_cm2": {"In": 1.81, "Pa": 5.44}, "method": "Learned potentials made this structure. NEP89 quenched the two films, and PET-MAD relaxed them, and then, with every mass set to 25 u, melted the middle of the stack at 5000 K, held it at 3200 K for 4.5 ps, cooled it to 1400 K in 9 ps and then to 100 K, and relaxed it. r²SCAN at 500 eV (PAW, Γ point, dipole correction) then relaxed it for up to 12 steps, towards 0.12 eV/Å. Atoms tagged 0 stayed where the potentials put them, and those tagged 2 moved as one body. The undoped stacks' and crystalline oxides' values were calculated beforehand in the DFT code, with the same PAW files. A threshold shift is the vacuum step of a blank, which is the same stack with a layer of HfO₂, less this stack's.", "check_against_measurements": "This method missed its check: for six elements, differences between mean shifts were 0.32 V off, where 0.25 was allowed and predicting no change gives 0.44. That supports a large change's direction, and not its size. The other quantities are unchecked. No measured shift was compared for In. No measured shift was compared for Pa.", "limits": "There is no silicon channel, gate metal or fixed charge, and the layer was put at the interface by hand. The potentials have no explicit long-range electrostatics. PET-MAD's energies favour large dipoles more than r²SCAN's do, so it probably exaggerates differences between layers. The slab's free faces can set its gap. The melt's height is fixed by an assumed volume for each oxide, which the added thickness mostly repeats.", "note": "This is one small glass. Its step scatters from glass to glass by 0.6 to 1.2 V, depending on the layer, so only the mean of many is a prediction. A state's shares are as the DFT code divides it among the atoms, and another division would give other shares.", "zero_of_the_shifts": "The blank only adds HfO₂ to HfO₂, which should shift nothing, yet its vacuum step lies 0.26 ± 0.05 V from that of the stack with no layer, for an unknown cause. So the zero of these shifts is unsure by about that much, and those from the blank were mostly more negative than the measured ones. This layer's mean shift is negative from the blank and positive from the stack with no layer, so the calculation doesn't show which way it moves a threshold.", "threshold_shift_of_all_cells_V": {"mean": -0.176, "standard_error": 0.06, "cells": 127, "mean_from_the_stack_with_no_layer": 0.085}, "r2SCAN": {"vacuum_step_hafnia_less_silica_eV": -1.391, "slab_gap_eV": 3.143, "highest_filled_state_shares": {"O": 0.69, "Si": 0.0, "Hf": 0.0, "Pa": 0.3, "In": 0.0}, "lowest_empty_state_shares": {"O": 0.1, "Si": 0.0, "Hf": 0.0, "Pa": 0.9, "In": 0.0}, "threshold_shift_V": -0.439, "largest_force_left_eV_per_angstrom": 0.104, "dopants": {"In": {"effective_coordination_number": 5.27, "oxygen_bond_angstrom": 2.171, "share_of_its_oxygens_on_Si": 0.1, "share_of_its_oxygens_on_Hf": 0.7}, "Pa": {"effective_coordination_number": 5.39, "oxygen_bond_angstrom": 2.167, "share_of_its_oxygens_on_Si": 0.25, "share_of_its_oxygens_on_Hf": 0.61}}, "Si_O_Si_bridges": 42, "oxygens_on_one_Si": 12, "O_O_bonds": 0}, "structure_from_the_learned_potentials": {"cell_angstrom": [10.5, 10.5, 30.0], "elements": "O O Si O O Si O O O O Si Si O Si O O Si Si Si O Si O O O Si Si O O O O Si Si O O O O Si O O O O O Si O Si Si O Si O O O O Si O O O O O O O O Si O Si Si Si O O Si O O O O O Hf O O O O O O Hf Hf Hf Hf O Hf Hf O O O O O O O Hf O Hf O O O O O O Hf O Hf Hf O O Hf O Hf O O O O O Hf Hf Hf O O Hf O O O Hf O O O Hf Hf O O Hf O O O O Hf Hf O O O O Pa O Pa O O Pa Pa O O O In O O O O O O O O O In Pa Pa O", "tags": "10011100110111100111001010010100011010000001010000110001011001111111010121122121211112211111222221211221122211222122111111112222111221221211222211111111111111111111111111", "positions_angstrom": [[6.45, 2.089, 16.35], [4.109, 6.675, 7.588], [1.584, 4.051, 8.111], [3.429, 7.049, 14.811], [5.928, 4.05, 11.421], [1.721, 2.808, 10.65], [2.352, 7.379, 5.835], [8.678, 5.124, 7.728], [2.193, 1.804, 9.487], [8.629, 3.315, 9.773], [1.629, 8.667, 6.556], [8.975, 5.481, 11.906], [2.78, 6.237, 11.917], [2.115, 8.454, 9.718], [1.471, 5.263, 15.47], [1.655, 8.47, 8.182], [7.398, 9.168, 8.644], [1.234, 6.741, 11.968], [7.773, 10.249, 11.634], [9.178, 7.678, 18.841], [3.836, 0.393, 6.413], [2.869, 3.189, 7.643], [3.511, 7.68, 9.941], [0.127, 3.354, 7.947], [3.957, 7.323, 11.48], [7.943, 5.652, 6.364], [7.91, 9.407, 5.544], [1.066, 7.924, 10.845], [6.96, 10.434, 7.724], [4.392, 0.792, 10.719], [5.672, 6.67, 8.008], [6.789, 10.482, 6.104], [5.194, 10.15, 5.863], [2.386, 9.991, 10.096], [8.456, 1.158, 14.758], [5.534, 3.272, 6.77], [8.178, 7.918, 13.578], [0.074, 8.82, 6.068], [6.182, 8.06, 8.704], [6.534, 6.389, 6.677], [7.602, 4.289, 5.492], [2.514, 9.981, 6.161], [3.943, 3.288, 6.414], [9.147, 8.497, 14.727], [9.007, 8.393, 6.27], [1.854, 6.748, 14.953], [3.984, 0.674, 8.019], [2.973, 6.073, 6.582], [8.116, 2.613, 7.395], [3.692, 1.853, 5.659], [0.21, 2.412, 11.015], [1.749, 4.212, 9.767], [9.042, 3.619, 8.243], [3.614, 4.779, 5.76], [7.008, 1.477, 5.459], [5.397, 6.605, 11.343], [8.846, 6.849, 5.717], [3.911, 8.666, 12.381], [8.925, 3.851, 12.266], [8.65, 8.45, 7.868], [5.913, 5.393, 8.976], [3.346, 0.702, 9.503], [8.523, 1.217, 11.545], [9.159, 2.63, 11.141], [5.654, 3.608, 12.975], [6.248, 5.439, 10.606], [0.041, 5.709, 11.563], [2.51, 2.397, 11.992], [7.038, 2.917, 6.229], [7.629, 9.757, 10.102], [1.665, 5.462, 7.333], [6.508, 0.068, 12.562], [0.426, 6.033, 24.535], [6.734, 5.91, 20.403], [2.717, 4.339, 20.397], [8.066, 7.774, 22.526], [5.346, 0.779, 22.721], [8.647, 6.382, 13.195], [8.11, 2.523, 24.48], [6.588, 9.536, 20.691], [0.42, 2.533, 24.54], [5.143, 9.443, 19.006], [2.742, 7.616, 20.456], [6.254, 1.064, 14.252], [5.354, 6.084, 18.881], [0.419, 9.536, 24.541], [6.818, 4.274, 24.107], [7.781, 7.783, 20.368], [1.349, 4.759, 18.646], [3.964, 7.638, 18.921], [1.278, 7.893, 15.967], [0.386, 2.454, 14.2], [8.066, 4.272, 22.522], [8.11, 9.52, 24.486], [5.345, 4.279, 22.717], [1.568, 7.784, 24.112], [0.095, 0.781, 22.724], [2.864, 0.992, 20.404], [2.816, 7.79, 22.525], [4.213, 0.891, 18.918], [9.153, 0.728, 18.924], [8.066, 0.771, 22.528], [5.345, 7.782, 22.72], [3.962, 2.654, 20.931], [0.348, 9.35, 15.111], [0.093, 7.784, 22.725], [4.23, 2.53, 23.007], [6.816, 7.775, 24.11], [9.294, 4.45, 18.967], [9.275, 2.496, 16.92], [1.566, 0.784, 24.115], [8.115, 6.018, 24.481], [9.481, 2.528, 23.009], [6.53, 4.389, 18.193], [5.669, 2.527, 24.535], [2.861, 9.535, 24.485], [4.046, 6.008, 20.858], [9.212, 6.095, 20.933], [7.835, 4.17, 20.316], [10.34, 9.453, 18.934], [0.004, 6.144, 19.401], [9.162, 2.518, 20.847], [3.949, 4.406, 18.777], [7.736, 0.722, 20.403], [2.817, 4.282, 22.522], [2.866, 6.034, 24.476], [2.864, 2.537, 24.483], [9.483, 6.028, 23.008], [5.429, 6.379, 16.746], [6.714, 9.928, 15.592], [1.513, 2.665, 20.401], [9.479, 9.531, 23.012], [6.815, 0.774, 24.112], [1.176, 7.948, 19.232], [5.673, 6.028, 24.531], [4.233, 6.031, 23.003], [6.471, 7.854, 18.8], [0.095, 4.279, 22.723], [1.468, 5.986, 20.822], [9.235, 9.471, 20.775], [1.571, 4.282, 24.11], [4.229, 9.531, 23.01], [5.668, 9.527, 24.538], [2.816, 0.788, 22.528], [10.164, 9.996, 16.913], [5.204, 4.84, 13.917], [3.276, 0.388, 12.593], [1.249, 0.267, 19.45], [6.092, 4.502, 15.891], [3.716, 9.529, 20.753], [4.524, 9.269, 17.041], [8.057, 0.619, 16.789], [9.403, 3.328, 14.792], [1.619, 10.235, 13.801], [6.716, 2.47, 20.05], [8.225, 4.774, 15.609], [2.486, 4.211, 16.923], [6.982, 3.064, 13.845], [1.505, 2.423, 17.383], [6.638, 7.731, 14.045], [7.846, 5.778, 10.782], [1.037, 7.165, 13.544], [8.473, 8.946, 12.332], [4.462, 10.488, 14.407], [4.317, 3.483, 16.393], [6.749, 0.232, 18.482], [5.296, 2.584, 18.367], [0.075, 2.548, 18.774], [5.04, 8.4, 15.323], [4.819, 2.228, 13.211]]}, "structure_after_r2SCAN": {"cell_angstrom": [10.5, 10.5, 30.0], "elements": "O O Si O O Si O O O O Si Si O Si O O Si Si Si O Si O O O Si Si O O O O Si Si O O O O Si O O O O O Si O Si Si O Si O O O O Si O O O O O O O O Si O Si Si Si O O Si O O O O O Hf O O O O O O Hf Hf Hf Hf O Hf Hf O O O O O O O Hf O Hf O O O O O O Hf O Hf Hf O O Hf O Hf O O O O O Hf Hf Hf O O Hf O O O Hf O O O Hf Hf O O Hf O O O O Hf Hf O O O O Pa O Pa O O Pa Pa O O O In O O O O O O O O O In Pa Pa O", "tags": "10011100110111100111001010010100011010000001010000110001011001111111010121122121211112211111222221211221122211222122111111112222111221221211222211111111111111111111111111", "positions_angstrom": [[6.539, 2.355, 16.292], [4.109, 6.675, 7.588], [1.584, 4.051, 8.111], [3.49, 7.255, 14.789], [5.956, 4.127, 11.401], [1.754, 2.855, 10.637], [2.352, 7.379, 5.835], [8.678, 5.124, 7.728], [2.17, 1.82, 9.478], [8.626, 3.346, 9.771], [1.629, 8.667, 6.556], [9.027, 5.571, 11.846], [2.84, 6.316, 11.903], [2.148, 8.495, 9.702], [1.532, 5.465, 15.433], [1.655, 8.47, 8.182], [7.398, 9.168, 8.644], [1.29, 6.804, 11.937], [7.816, 10.32, 11.603], [9.153, 7.999, 18.767], [3.836, 0.393, 6.413], [2.869, 3.189, 7.643], [3.548, 7.728, 9.919], [0.127, 3.354, 7.947], [4.015, 7.404, 11.458], [7.943, 5.652, 6.364], [7.91, 9.407, 5.544], [1.09, 7.97, 10.817], [6.96, 10.434, 7.724], [4.402, 0.871, 10.687], [5.672, 6.67, 8.008], [6.789, 10.482, 6.104], [5.194, 10.15, 5.863], [2.418, 10.024, 10.1], [8.507, 1.352, 14.716], [5.534, 3.272, 6.77], [8.282, 8.015, 13.561], [0.074, 8.82, 6.068], [6.182, 8.06, 8.704], [6.534, 6.389, 6.677], [7.602, 4.289, 5.492], [2.514, 9.981, 6.161], [3.943, 3.288, 6.414], [9.279, 8.6, 14.68], [9.007, 8.393, 6.27], [1.916, 6.946, 14.902], [3.984, 0.674, 8.019], [2.973, 6.073, 6.582], [8.116, 2.613, 7.395], [3.692, 1.853, 5.659], [0.241, 2.511, 11.02], [1.792, 4.249, 9.753], [9.042, 3.619, 8.243], [3.614, 4.779, 5.76], [7.008, 1.477, 5.459], [5.456, 6.681, 11.321], [8.846, 6.849, 5.717], [3.994, 8.759, 12.336], [8.962, 3.945, 12.234], [8.65, 8.45, 7.868], [5.913, 5.393, 8.976], [3.344, 0.74, 9.489], [8.598, 1.265, 11.521], [9.191, 2.7, 11.133], [5.667, 3.726, 12.953], [6.285, 5.502, 10.583], [0.104, 5.758, 11.53], [2.56, 2.448, 11.96], [7.038, 2.917, 6.229], [7.64, 9.782, 10.093], [1.665, 5.462, 7.333], [6.564, 0.189, 12.533], [0.377, 6.362, 24.449], [6.704, 6.228, 20.33], [2.672, 4.658, 20.317], [8.017, 8.103, 22.441], [5.297, 1.108, 22.636], [8.718, 6.484, 13.133], [8.062, 2.852, 24.395], [6.551, 9.848, 20.624], [0.372, 2.862, 24.454], [5.118, 9.749, 18.952], [2.718, 7.926, 20.374], [6.344, 1.221, 14.212], [5.344, 6.39, 18.795], [0.37, 9.865, 24.456], [6.77, 4.603, 24.022], [7.76, 8.094, 20.292], [1.286, 5.012, 18.575], [3.944, 7.939, 18.846], [1.343, 8.111, 15.9], [0.494, 2.605, 14.257], [8.018, 4.601, 22.437], [8.062, 9.848, 24.401], [5.297, 4.608, 22.632], [1.519, 8.113, 24.027], [0.047, 1.11, 22.638], [2.814, 1.31, 20.334], [2.767, 8.119, 22.44], [4.149, 1.168, 18.836], [9.128, 1.026, 18.835], [8.017, 1.1, 22.442], [5.297, 8.111, 22.634], [3.932, 2.978, 20.824], [0.408, 9.572, 15.078], [0.045, 8.113, 22.64], [4.182, 2.858, 22.922], [6.768, 8.103, 24.025], [9.266, 4.739, 18.9], [9.332, 2.687, 16.852], [1.517, 1.113, 24.03], [8.067, 6.347, 24.396], [9.433, 2.857, 22.924], [6.499, 4.654, 18.196], [5.621, 2.856, 24.449], [2.813, 9.864, 24.4], [4.007, 6.318, 20.778], [9.18, 6.417, 20.843], [7.793, 4.486, 20.231], [10.339, 9.748, 18.891], [-0.025, 6.447, 19.314], [9.124, 2.828, 20.752], [3.893, 4.754, 18.684], [7.712, 1.029, 20.328], [2.768, 4.611, 22.436], [2.818, 6.363, 24.391], [2.815, 2.866, 24.398], [9.435, 6.357, 22.923], [5.492, 6.602, 16.668], [6.799, 10.148, 15.569], [1.478, 2.982, 20.35], [9.431, 9.86, 22.927], [6.766, 1.103, 24.027], [1.155, 8.258, 19.165], [5.624, 6.356, 24.446], [4.185, 6.36, 22.918], [6.456, 8.163, 18.73], [0.047, 4.608, 22.638], [1.427, 6.299, 20.73], [9.205, 9.795, 20.707], [1.522, 4.61, 24.025], [4.18, 9.86, 22.925], [5.62, 9.856, 24.453], [2.768, 1.117, 22.443], [10.187, 10.219, 16.863], [5.212, 4.948, 13.898], [3.399, 0.498, 12.593], [1.198, 0.605, 19.401], [6.154, 4.676, 15.856], [3.675, 9.843, 20.675], [4.634, 9.509, 16.974], [8.091, 0.857, 16.768], [9.454, 3.472, 14.704], [1.7, 10.36, 13.736], [6.667, 2.772, 20.034], [8.234, 4.922, 15.551], [2.531, 4.423, 16.887], [7.019, 3.217, 13.787], [1.528, 2.675, 17.381], [6.761, 7.863, 14.09], [7.888, 5.847, 10.732], [1.086, 7.269, 13.492], [8.535, 9.041, 12.312], [4.566, 10.585, 14.361], [4.38, 3.679, 16.395], [6.701, 0.586, 18.437], [5.268, 2.845, 18.351], [0.055, 2.853, 18.726], [5.13, 8.566, 15.301], [4.854, 2.328, 13.182]]}, "run_times": ["melt and quench of 2 cells with the learned potential PET-MAD, 64 runs (170 atoms): 4,447 to 6,312 s each on 4 vCPUs (AMD EPYC).", "r²SCAN relaxation, 128 runs (170 atoms): 335 to 3,341 s each on 16 vCPUs (AMD EPYC, Intel Xeon).", "HSE06 single point, 4 runs (170 atoms): 583 to 734 s each on 16 vCPUs (AMD EPYC)."]}